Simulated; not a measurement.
{"kind": "a ferroelectric domain wall in a random alloy", "material": "Hf₀.₁₂₅Zr₀.₈₇₅O₂", "phase": "the polar orthorhombic phase (Pca2₁), with its long axis a, its polar and spacer layers of oxygen stacked along b, and its polar axis c. Its non-polar parent is taken as the cubic fluorite", "condition": "on its own relaxed lattice", "wall": "180° wall on (010), with the tetragonal pattern reversed and the polar layers in register, which is locally Pbca", "domains": "B is A under the operation (a,b,−c) about a cation's site of the cubic fluorite. The tetragonal pattern is the oxygen columns' alternating shift along a.", "route": "As the wall moves, the threefold oxygens pass through the cations' plane, into the next tetrahedron along c. A layer that is half switched shears towards the monoclinic phase, and isn't counted as a form of this wall.", "method": "Plane-wave PAW DFT at 0 K, with no applied field and no zero-point energy, in the DFT code, whose builds are named with the runs below. The main method is r²SCAN+rVV10, on whose forces the structures were relaxed. The periodic cell has 168 sites and two walls, and is 35 Å long. It holds one random arrangement (number 1), with the guests spread evenly over the planes, and its lattice is the single domain's, relaxed in the host's shape. The wall's energy is the mean of four walls, from two cells in which the domains have changed places, so that the alloy's local preference for either domain cancels. One wall was then put at four places, 5.1 Å apart, which climbing elastic bands join. The learned potential PET-MAD proposed starts and steps. It relaxed 6 shaken copies of each single domain, 11 of each place of the wall and several starting paths for each band, and DFT tried the lowest. A copy of a single domain in which a row had reversed wasn't counted, though in a rich alloy one can be lower. The values in r²SCAN, PBEsol, LDA and HSE06 are single points on the main method's structures, stretched as each one's lattice of the pure host is, which tend to agree better than separate relaxations would. In a rich alloy the pure host's stretch leaves the other methods under stress. The DFT code's energies are on a shifted 2×2×1 k-mesh, at a cutoff of 540 eV (510 in HSE06). Its search for lower electronic states was on for each of those points, which were closed shells, without spin.", "numerical_checks": "One arrangement in a small cell is only a sample. Along one series of AlScN the wall's energy strayed from a smooth trend by up to about 20%. Barriers hold only for the cell that is named, since in AlN eight lone defects' effects on one changed by 100% of their mean size, on average, in a cell of twice the area.", "series": ["The 180° wall on (010), with the tetragonal pattern reversed and the polar layers in register, which is locally Pbca, moving so that the threefold oxygens pass through the cations' plane, into the next tetrahedron along c, in HfO₂ alloyed with Zr, in arrangement 1, changing the share of its Hf that is replaced", "The 180° wall on (010), with the tetragonal pattern reversed and the polar layers in register, which is locally Pbca, moving so that the threefold oxygens pass through the cations' plane, into the next tetrahedron along c, in HfO₂ with about 88% of its Hf replaced, in arrangement 1, changing the guests"], "lab_check": "No measured wall energy, barrier or binding energy was found for HfO₂ or ZrO₂, so these values are unchecked. Of the first twelve 180° walls calculated in Hf₀.₅Zr₀.₅O₂, the main method's lowest is the one that is locally Pbca, which is the one that has been imaged (PMC8814215). That is a weak test, since earlier calculations agree. A preprint's line scans find more La at two of HfO₂'s walls than in the domains (arXiv:2603.15041), and our mark, set beforehand, was that La paired with a vacancy binds by over 0.05 eV at more than half of the walls. It does so at four of the six that were calculated, one of them by only 0.07 eV, and the other two give no binding, since the vacancy hops. That too is weak, as it tests only a sign, and our rule for telling a hop was settled after those runs.", "wall_energy_mJ_per_m2": {"r²SCAN+rVV10": -25, "r²SCAN": -14, "PBEsol": -17, "LDA": -26, "HSE06": -4}, "mean_barrier_of_the_three_steps_in_both_directions_mJ_per_m2": {"r²SCAN+rVV10": 209, "r²SCAN": 218, "PBEsol": 210, "LDA": 224, "HSE06": 247}, "agreement": "The methods agree on the sign of the wall's energy, and span 85% of the largest value. The methods agree on the sign of the mean barrier to one step of the wall, and span 15% of the largest value.", "frame": "The wall lies in the xy plane, with the domain A above it and B below, and a step moves it upwards, so that B grows. From the non-polar parent, A's cations are shifted against its anions towards +x, and B's towards −x, and at a 90° wall both towards +z as well. A row is a line of atoms along x.", "steps": [{"band": 1, "cations_beside_the_oxygens_that_move": {"Zr": 7, "Hf": 1}, "barrier_upwards_and_downwards_eV": {"r²SCAN+rVV10": [0.706, 0.71], "r²SCAN": [0.739, 0.742], "PBEsol": [0.707, 0.71], "LDA": [0.742, 0.745], "HSE06": [0.836, 0.836]}}, {"band": 2, "cations_beside_the_oxygens_that_move": {"Zr": 7, "Hf": 1}, "barrier_upwards_and_downwards_eV": {"r²SCAN+rVV10": [0.691, 0.699], "r²SCAN": [0.725, 0.732], "PBEsol": [0.694, 0.701], "LDA": [0.726, 0.734], "HSE06": [0.826, 0.83]}}, {"band": 3, "cations_beside_the_oxygens_that_move": {"Zr": 7, "Hf": 1}, "barrier_upwards_and_downwards_eV": {"r²SCAN+rVV10": [0.697, 0.692], "r²SCAN": [0.729, 0.726], "PBEsol": [0.699, 0.695], "LDA": [0.733, 0.727], "HSE06": [0.827, 0.827]}}], "in_r²SCAN+rVV10": {"lattice_Å": {"a": 5.265, "b": 5.056, "c": 5.078}, "shift_between_the_domains_as_a_share_of_the_pure_host's": 1.016, "wall's_area_in_the_cell_Å2": 53.5, "pure_host's_wall_energy_mJ_per_m2": -39, "bonds_and_charges": {"about": "An ion's neighbours are the counter-ions within 1.27 times the mean of its three shortest bonds.", "in_a_single_domain": {"O": {"least_and_most_Bader_charge": [-1.36, -1.34]}, "Zr": {"ions_by_number_of_neighbours": {"7": 49}, "shortest_mean_longest_bond_Å": [2.031, 2.16, 2.257], "least_and_most_Bader_charge": [2.69, 2.69]}, "Hf": {"ions_by_number_of_neighbours": {"7": 7}, "shortest_mean_longest_bond_Å": [2.03, 2.147, 2.24], "least_and_most_Bader_charge": [2.73, 2.73]}}, "within_2.9_Å_of_the_walls": {"O": {"least_and_most_Bader_charge": [-1.36, -1.34]}, "Zr": {"ions_by_number_of_neighbours": {"7": 14}, "shortest_mean_longest_bond_Å": [2.034, 2.158, 2.235], "least_and_most_Bader_charge": [2.69, 2.69]}, "Hf": {"ions_by_number_of_neighbours": {"7": 2}, "shortest_mean_longest_bond_Å": [2.032, 2.144, 2.21], "least_and_most_Bader_charge": [2.73, 2.73]}}}, "about_the_shift_between_the_domains": "It's the oxygens' travel on this route, which grows as the polar distortion weakens."}, "gap_on_the_k-mesh,_which_misses_Γ,_in_a_single_domain_and_with_the_walls_eV": {"r²SCAN+rVV10": [4.61, 4.55], "HSE06": [5.7, 5.64]}, "structure_in_r²SCAN+rVV10": {"about": "The atoms within 2.9 Å of the plane where the domains were joined, in Å.", "cell": [[5.078, 5.265, 0.0], [-5.078, 5.265, 0.0], [-0.004, 0.0, 35.321]], "atoms": ["O -0.642 1.967 -2.133", "O -3.173 5.944 -2.137", "O -0.631 7.226 -2.134", "O -3.161 0.682 -2.132", "O -3.148 3.308 -2.892", "Zr 0.020 0.176 -1.166", "Zr 2.559 2.458 -1.163", "Zr 0.022 5.440 -1.166", "Hf -2.514 2.453 -1.162", "O 1.286 1.373 0.219", "O -1.250 6.520 0.219", "O 1.259 3.891 -0.221", "O 3.799 4.008 -0.220", "O 1.292 6.644 0.211", "O -1.257 1.264 0.213", "O -3.814 3.882 -0.231", "O -1.286 3.998 -0.233", "Zr -0.015 2.807 1.162", "Zr -2.549 5.084 1.162", "Zr -0.006 8.072 1.159", "Zr 2.527 5.093 1.162", "O 0.629 1.960 2.897", "O -1.908 5.943 2.898", "O 0.630 4.598 2.124", "O 3.178 3.308 2.133", "O 0.643 7.229 2.898", "O -4.446 4.599 2.120", "O -1.908 3.305 2.140"]}, "run_times": ["r²SCAN+rVV10 relaxation of the unit cell, with starts or steps proposed by the learned potential PET-MAD, and its Berry phases (12 atoms): 73 s on 8 vCPUs (AMD EPYC).", "r²SCAN+rVV10 relaxations and elastic bands of a clean wall in the DFT code, with starts or steps proposed by the learned potential PET-MAD (84 atoms): 2,595 s on 8 vCPUs (AMD EPYC).", "r²SCAN+rVV10 single points, with a search for lower electronic states, 2 runs (84 to 168 atoms): 558 to 1,700 s each on 8 vCPUs (AMD EPYC).", "r²SCAN+rVV10 relaxations of the alloy's two single domains, in the DFT code, with starts or steps proposed by the learned potential PET-MAD (168 atoms): 322 s on 8 vCPUs (AMD EPYC).", "r²SCAN+rVV10 relaxations of the alloy with the wall at one place, in the DFT code, with starts or steps proposed by the learned potential PET-MAD, 5 runs (168 atoms): 237 to 305 s each on 8 vCPUs (AMD EPYC).", "r²SCAN+rVV10 elastic bands of one step of the wall, in the DFT code, with starts or steps proposed by the learned potential PET-MAD, 3 runs (168 atoms): 1,006 to 1,170 s each on 8 vCPUs (AMD EPYC).", "r²SCAN relaxation of the unit cell, with starts or steps proposed by the learned potential PET-MAD, and its Berry phases (12 atoms): 61 s on 8 vCPUs (AMD EPYC).", "r²SCAN single points, with a search for lower electronic states (168 atoms): 1,559 s on 8 vCPUs (AMD EPYC).", "PBEsol relaxation of the unit cell, with starts or steps proposed by the learned potential PET-MAD, and its Berry phases (12 atoms): 63 s on 8 vCPUs (AMD EPYC).", "PBEsol single points, with a search for lower electronic states (168 atoms): 363 s on 8 vCPUs (AMD EPYC).", "LDA relaxation of the unit cell, with starts or steps proposed by the learned potential PET-MAD, and its Berry phases (12 atoms): 55 s on 8 vCPUs (AMD EPYC).", "LDA single points, with a search for lower electronic states (168 atoms): 351 s on 8 vCPUs (AMD EPYC).", "HSE06 relaxation of the unit cell, with starts or steps proposed by the learned potential PET-MAD (12 atoms): 63 s on 8 vCPUs (AMD EPYC).", "HSE06 single points, with a search for lower electronic states (168 atoms): 166 s on one H200."]}